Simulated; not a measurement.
{"formula": "C6H8N2O2S", "space_group": "P-1", "property": "Bader charges", "method": {"name": "r²SCAN+rVV10, with Bader's analysis of the density", "program": "our DFT code", "known_error": "In our tests on over 100 crystals, our DFT code's and VASP's mean charges of an element differed by 0.01 e in the median, and by about 0.3 e at most, in perchlorates, where our DFT code's match a calculation with all the electrons."}, "notes": ["Sites are numbered by element in the order of the structure's list, and are given only where an element's atoms differ by 0.05 e or more.", "A Bader charge is not an oxidation state: in a salt it's usually smaller, and in an alloy it also counts how the atoms share the space.", "Our own script averages the atoms' charges, and gives any maximum of the density on a bond between two like atoms of a non-metal or metalloid to those atoms.", "The remaining notes are on the crystal's structure and ground state.", "In a crystal of molecules, the gap in r²SCAN+rVV10 was typically 35 to 45% narrower than by G₀W₀ in our tests."], "values": {"mean_charges_e": {"C": 0.6, "H": 0.05, "O": -1.22, "N": -0.86, "S": 0.12}, "charges_of_unlike_sites_e": {"C1": 0.32, "C2": 0.33, "C3": 1.49, "C4": 0.03, "C5": 0.32, "C6": 0.02, "C7": 0.03, "C8": 1.47, "C9": 1.45, "C10": 1.47, "C11": 0.02, "C12": 0.31, "H1": 0.09, "H2": 0.08, "H3": 0.06, "H4": 0.04, "H5": 0.09, "H6": 0.06, "H7": 0.06, "H8": 0.03, "H9": 0.06, "H10": 0.03, "H11": 0.0, "H12": 0.03, "H13": 0.09, "H14": 0.02, "H15": 0.0, "H16": 0.06}, "mean_basin_volumes_Å3": {"C": 7.2, "H": 6.2, "O": 17.9, "N": 10.1, "S": 24.9}}, "structure": {"cell": {"a": 7.695, "b": 10.183, "c": 10.089, "alpha": 64.58, "beta": 79.95, "gamma": 90.11}, "sites": [["C", "2i", 0.0246, 0.3048, 0.0783], ["C", "2i", 0.1237, 0.0103, 0.2424], ["C", "2i", 0.1335, 0.0641, 0.8336], ["C", "2i", 0.1721, 0.2774, 0.1663], ["C", "2i", 0.2088, 0.4317, 0.4282], ["C", "2i", 0.2111, 0.5772, 0.294], ["C", "2i", 0.2598, 0.1411, 0.1743], ["C", "2i", 0.2647, 0.8189, 0.8877], ["C", "2i", 0.3313, 0.6476, 0.6319], ["C", "2i", 0.3642, 0.2088, 0.4705], ["C", "2i", 0.389, 0.6649, 0.253], ["C", "2i", 0.4595, 0.4206, 0.7759], ["H", "2i", 0.0547, 0.6106, 0.9116], ["H", "2i", 0.0689, 0.9833, 0.3597], ["H", "2i", 0.0753, 0.3329, 0.9601], ["H", "2i", 0.116, 0.2636, 0.2792], ["H", "2i", 0.0919, 0.3597, 0.45], ["H", "2i", 0.1025, 0.6365, 0.3195], ["H", "2i", 0.1778, 0.9142, 0.2352], ["H", "2i", 0.1879, 0.5588, 0.1992], ["H", "2i", 0.2144, 0.4458, 0.5292], ["H", "2i", 0.2687, 0.3727, 0.1131], ["H", "2i", 0.3256, 0.1576, 0.0622], ["H", "2i", 0.3609, 0.1182, 0.243], ["H", "2i", 0.3308, 0.3672, 0.7884], ["H", "2i", 0.3948, 0.7667, 0.1521], ["H", "2i", 0.4074, 0.6937, 0.3427], ["H", "2i", 0.4652, 0.4366, 0.8758], ["O", "2i", 0.1012, 0.1895, 0.8036], ["O", "2i", 0.1766, 0.6005, 0.6773], ["O", "2i", 0.2344, 0.1216, 0.5291], ["O", "2i", 0.3474, 0.7114, 0.9207], ["N", "2i", 0.0223, 0.957, 0.84], ["N", "2i", 0.0983, 0.8272, 0.8587], ["N", "2i", 0.3623, 0.3559, 0.3986], ["N", "2i", 0.4723, 0.5647, 0.6475], ["S", "2i", 0.3395, 0.9916, 0.8749], ["S", "2i", 0.4104, 0.8361, 0.5338]], "relaxed_in": "r²SCAN+rVV10", "starting_structure": "a measured one from the Crystallography Open Database"}, "ground_state": {"method": "r²SCAN+rVV10", "program": "our DFT code", "energy_above_hull_meV_per_atom": 224, "magnetic_order": "none"}, "notes_on_the_results": {"notes": ["The remaining notes are on the crystal's structure and ground state.", "Its volume ends 8% smaller than in the measured structure from which it began. The calculation leaves out thermal and zero-point expansion.", "Another structure of this formula, a measured one (COD 2016151) in space group P-1 too, made of separate C₆H₈O₂N₂S molecules whose atoms are bonded differently, lies 59 meV per atom below the crystal."]}, "run_times": {"this_property": ["Our DFT code, r²SCAN+rVV10 single point with Bader charges (76 atoms, 60 k-points): 56 s on 16 vCPUs (Intel Xeon)."]}}